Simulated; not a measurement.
{"formula": "In4SnTe5", "space_group": "I4/mmm", "property": "plasma frequency and Fermi velocity", "method": {"name": "r²SCAN+rVV10", "program": "The DFT code and BoltzTraP2 26.3.1", "known_error": "In our tests on 28 metals, its plasma frequencies missed the measured ones by 13% in the median and were mostly too high, most of all in the magnets Fe and FeSn, at 1.7 and 2.6 times the measured."}, "notes": ["BoltzTraP2 interpolated the bands from 198 irreducible k-points. The sums over the Fermi surface are at 300 K, without spin–orbit coupling. The plasma frequency is Drude's, unscreened. All electrons are taken to have one mean free path λ, which isn't calculated. Correlations that make electrons heavier are left out."], "structure": {"cell": {"a": 4.402, "c": 31.04}, "sites": [["In", "4e", 0, 0, 0.2004], ["In", "4e", 0, 0, 0.3991], ["Sn", "2a", 0, 0, 0], ["Te", "2b", 0, 0, 0.5], ["Te", "4e", 0, 0, 0.101], ["Te", "4e", 0, 0, 0.2997]], "relaxed_in": "r²SCAN+rVV10", "starting_structure": "a calculated one from the Alexandria database"}, "values": {"plasma_frequency_eV": 4.94, "rms_fermi_velocity_1e5_m_per_s": 8.15, "resistivity_times_mean_free_path_1e-16_ohm_m2": 17.4, "lowest_plasma_frequency_eV": 4.78, "highest_plasma_frequency_eV": 5.24, "resistivity_times_mean_free_path_along_best_axis_1e-16_ohm_m2": 16.5, "resistivity_times_mean_free_path_along_worst_axis_1e-16_ohm_m2": 17.9}, "ground_state": {"method": "r²SCAN+rVV10", "program": "dft", "energy_above_hull_meV_per_atom": 47, "magnetic_order": "none"}, "notes_on_the_results": {"notes": ["The plasma frequency is 4.78 eV in the ab plane and 5.24 along c, with a root mean square of 4.94. On their own k-mesh, these sums have 0.42 states per eV and atom at the Fermi level.", "The resistivity times λ is 17.9 × 10⁻¹⁶ Ω m² in the ab plane and 16.5 along c, with a harmonic mean of 17.4."]}, "run_times": {"this_property": ["r²SCAN+rVV10 single point with band energies, 5 runs (10 atoms, 243 k-points): from 7 s (bands at 35 k-points) to 25 s (bands at 320 k-points) on 16 vCPUs (AMD EPYC), summing to 77 s.", "BoltzTraP2, band interpolation and Boltzmann transport, 3 runs (10 atoms, 5 bands): from 5 s (35 irreducible k-points) to 10 s (198 irreducible k-points) on 4 vCPUs (AMD EPYC), summing to 22 s.", "Together these used 22 vCPU-minutes."]}}